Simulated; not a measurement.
{"material": "amorphous Zr₄₅Hf₃₆Mg₁₉ oxide", "nominal_atomic_percent": {"Hf": 12.81, "Mg": 6.76, "O": 64.41, "Zr": 16.01}, "how_its_cells_were_made": "The learned potential PET-MAD-S 1.6 cooled 6 melts of about 100 atoms (starting temperature 4300 to 4500 K) at 95 to 290 K/ps, with its pressure corrected to DFT's, to 45% of their starting temperature, and then to 300 K in a few ps. VASP, in r²SCAN+rVV10 without spin, then relaxed each glass's atoms and volume at 0 K. Springs kept the hot anions from pairing. So fast a quench leaves more disorder than a real glass has, and the composition may really crystallise or unmix.", "cell": "Number 1 of 6. One cell's values scatter about the glass's.", "atoms_in_the_cell": {"Hf": 13, "Mg": 7, "O": 65, "Zr": 16}, "structure": {"method": "A learned potential's quench, last relaxed in r²SCAN+rVV10 by our DFT code.", "cubic_cell_side_angstrom": 10.8, "positions_angstrom": {"Hf": [[6.03, 9.13, 7.7], [10.01, 4.15, 10.53], [5.09, 7.58, 0.31], [7.37, 4.22, 4.79], [4.99, 4.25, 2.19], [4.93, 1.53, 4.35], [8.61, 3.69, 7.67], [0.02, 5.42, 5.26], [7.46, 1.21, 2.43], [7.71, 1.3, 9.48], [1.46, 5.38, 8.43], [5.01, 2.16, 7.87], [8.17, 6.48, 2.57]], "Mg": [[7.21, 5.45, 10.57], [2.59, 6.62, 2.97], [2.37, 2.08, 10.45], [5.7, 5.79, 7.61], [10.41, 1.58, 1.19], [2.05, 0.51, 4.34], [2.74, 8.06, 9.09]], "O": [[9.56, 8.24, 10.5], [4.36, 6.12, 1.42], [8.52, 10.27, 1.9], [3.28, 2.35, 6.75], [9.47, 3.75, 5.77], [6.87, 2.84, 8.5], [3.27, 4.81, 3.48], [6.72, 5.05, 3.04], [7.76, 9.53, 6.49], [4.17, 5.94, 6.18], [9.93, 6.66, 6.66], [6.73, 0.81, 0.46], [6.27, 8.94, 9.86], [0.24, 10.65, 0.68], [9.36, 0.34, 4.42], [5.84, 1.18, 6.2], [8.49, 4.8, 9.31], [7.1, 7.19, 0.94], [1.39, 6.79, 4.79], [9.14, 2.27, 10.41], [8.66, 1.55, 7.42], [9.06, 2.32, 2.38], [1.16, 0.95, 8.98], [2.33, 3.66, 9.08], [10.57, 9.59, 7.58], [9.77, 7.74, 2.28], [5.94, 0.28, 8.65], [6.62, 0.12, 3.94], [3.97, 7.77, 3.87], [0.76, 3.01, 0.56], [3.38, 3.53, 1.01], [1.13, 9.96, 3.12], [5.26, 9.03, 5.74], [4.2, 8.42, 7.89], [7.81, 2.33, 4.52], [0.36, 4.09, 3.83], [1.89, 7.89, 1.69], [3.71, 9.04, 10.59], [4.74, 4.15, 8.16], [1.51, 4.48, 6.47], [4.19, 1.74, 9.64], [8.64, 10.36, 9.58], [1.12, 5.45, 1.73], [9.05, 5.3, 1.1], [7.28, 4.89, 6.64], [2.15, 9.42, 5.76], [8.83, 5.82, 4.4], [5.56, 6.22, 9.66], [5.87, 4.13, 0.42], [1.8, 7.23, 7.49], [9.8, 8.56, 4.93], [5.38, 3.62, 5.03], [6.89, 7.35, 7.36], [0.72, 1.6, 5.72], [10.63, 3.68, 8.35], [3.11, 2.41, 4.09], [3.98, 10.67, 3.84], [3.21, 0.57, 0.86], [5.6, 9.3, 1.57], [5.71, 2.3, 2.63], [0.21, 5.82, 9.89], [1.23, 8.67, 10.17], [0.8, 1.76, 2.91], [2.91, 6.16, 9.65], [7.22, 7.86, 3.93]], "Zr": [[10.66, 10.0, 9.48], [8.19, 7.52, 5.82], [4.14, 4.59, 10.04], [0.32, 7.05, 0.75], [7.92, 9.09, 0.3], [4.89, 10.79, 10.64], [3.44, 4.18, 5.45], [1.3, 2.3, 7.51], [10.02, 9.58, 3.22], [0.55, 8.39, 6.29], [7.82, 0.58, 5.83], [5.41, 9.12, 3.66], [1.99, 9.81, 1.17], [1.75, 3.58, 2.36], [3.54, 7.9, 5.92], [10.17, 2.31, 4.29]]}}, "density": {"method": "The volume that VASP's r²SCAN+rVV10 gave after the learned potential's quench.", "known_error": "It was 4% from the measured density (root mean square) in 45 oxide glasses and dense films.", "g_per_cm3": 6.58}, "thermal_conductivity": {"method": "Calculated by the harmonic theory of Allen and Feldman, in r²SCAN+rVV10 without spin, by our plane-wave PAW DFT code. That relaxed the cell's atoms again at its volume, to 0.003 eV/Å, and found its force constants by perturbation theory, at 500 eV and Γ. They were interpolated to 4×4×4 wavevectors, with the long-ranged forces of the Born charges. A mode's diffusivity sums its couplings to the others by the heat flux, and we gave that sum's delta function a Gaussian's standard deviation of 1.1 meV, which is four spacings of the lower half of the modes. The modes have Bose–Einstein statistics, and the structure is frozen at every temperature. Anharmonicity, the long free paths of sound waves, any electrons' heat and a film's interfaces are left out.", "known_error": "It usually reads low, and it failed its check on films. For about 55 bulk oxide glasses at room temperature, it gave a median 0.8 of the measured value, and 0.65 to 1.1 for eight in ten. About a quarter of those were measured as diffusivities, which we multiplied by our own heat capacities. For 19 oxide and nitride films the median was 0.8 too, but that range was 0.5 to 1.6, and it predicted the changes between one laboratory's films no better than assuming none. In–Zn and In–Ga–Zn oxides read 0.45 to 0.75, and no oxide of Hf or Zr could be checked. Other temperatures are nearly unchecked, and the cold values can be much lower still, as Si₃N₄'s was at 100 K.", "at_300_k_w_per_m_k": 0.862, "along_x_y_and_z_at_300_k_w_per_m_k": [0.894, 0.841, 0.85], "by_temperature_w_per_m_k": {"100 K": 0.416, "150 K": 0.587, "200 K": 0.711, "250 K": 0.8, "300 K": 0.862, "400 K": 0.938, "500 K": 0.981, "600 K": 1.01}}, "dielectric_response": {"method": "Perturbation theory in r²SCAN+rVV10 by our DFT code, on a shifted 2×2×2 mesh, with the ions' part from the harmonic modes at Γ. One soft mode can dominate that part in a cell.", "known_error": "These weren't themselves checked against measurements. In 356 oxide cells both constants were a median 2% above those of a method in VASP, whose static constant erred by about 25% against measured oxides. That one was 1.6 to 1.8 times too high for five of nine films with much La or Zr, and only 0.4 to 0.6 of the four highest measured constants, those of Nb₂O₅, SrTa₂O₆, LaLuO₃ and a bismuth borate.", "electronic_dielectric_constant": 4.23, "static_dielectric_constant": 21.4, "mean_born_charges_e": {"Hf": 4.91, "Mg": 2.23, "O": -2.46, "Zr": 5.03}}, "notes_on_the_results": {"remarks": ["1 of the 6 melts showed Bragg peaks at first, and ended amorphous only when cooled again, faster."]}, "run_times": ["r²SCAN+rVV10 relaxation, perturbation theory with a field and Allen–Feldman sums in our DFT code (101 atoms): 735 s on 16 vCPUs (AMD EPYC)."]}